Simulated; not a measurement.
{"formula": "AgXeF9", "space_group": "I4/m", "property": "relaxed structure and formation energy", "method": {"name": "r²SCAN+rVV10", "program": "dft", "known_error": "On crystals of molecules or chains in our tests, it missed measured formation enthalpies by 0.07 eV per atom and volumes by 3% on average; but in 131 F-rich crystals, r²SCAN+rVV10, mostly without a U, made every volume smaller than the measured one, by 6% on average. Its competing phases and elements may have used any of our builds. Put on one zero, their energies agreed within 0.13 meV per atom in nine of ten, but about one magnetic run in fifty ended in another state."}, "notes": ["The values with spin–orbit coupling rest on a further run, with no atom moved. All the others leave it out.", "The hull is built from a list of measured and predicted phases of these elements, in the same method. Most of those were relaxed by a learned potential and then loosely by DFT, which in a few left the potential's cell as it was.", "In our tests the cohesive energies of 22 transition metals missed by 0.4 eV per atom on average, and a compound carries its elements' errors in proportion.", "The cohesive energy is relative to free atoms, and not to free molecules.", "A label such as F1 counts that element's sites, in the structure's order.", "Our list of phases has no other structure of this formula, so none was compared.", "r²SCAN+rVV10 puts Cu's and Ag's filled d levels too high, so such a compound's gap is typically 1 to 2 eV too narrow, and can close."], "structure": {"cell": {"a": 5.499, "c": 20.096}, "sites": [["Ag", "4c", 0, 0.5, 0], ["Xe", "4e", 0, 0, 0.1545], ["F", "4e", 0, 0, 0.2467], ["F", "16i", 0.137, 0.3035, 0.1743], ["F", "16i", 0.1616, 0.6963, 0.0657]], "relaxed_in": "r²SCAN+rVV10", "before_relaxation": {"source": "a calculated one from the Materials Project", "space_group": "I4/m", "cell": {"a": 5.785, "c": 20.927}, "sites": [["Ag", "4c", 0, 0.5, 0], ["Xe", "4e", 0, 0, 0.1516], ["F", "4e", 0, 0, 0.2464], ["F", "16i", 0.1423, 0.3045, 0.1707], ["F", "16i", 0.1488, 0.6991, 0.0641]]}}, "values": {"formation_energy_eV_per_atom": -0.938, "energy_above_hull_meV_per_atom": 0, "cohesive_energy_eV_per_atom": 1.95, "band_gap_eV": 1.99, "gap_is_direct": false, "least_direct_gap_eV": 2.03, "density_g_per_cm3": 4.48, "volume_Å3_per_atom": 13.81, "magnetic_order": "none", "formation_energy_with_spin_orbit_eV_per_atom": -0.938, "band_gap_with_spin_orbit_eV": 1.97, "least_direct_gap_with_spin_orbit_eV": 1.99, "dimensions_of_bonding": 0, "is_polar": false, "nearest_neighbours_Å": {"Xe–F": 1.85, "Ag–F": 1.92}, "neighbours": {"Ag": "4 F at 1.92 Å [AgF₄ square, angles 87 to 93°]", "Xe": "5 F (1 at 1.85 and 4 at 1.87 Å)", "F1": "1 Xe at 1.85 Å", "F2": "1 Xe at 1.87 Å", "F3": "1 Ag at 1.92 Å"}, "shortest_distances_of_other_pairs_Å": {"Ag–Ag": 3.89}, "lowest_mixture_of_other_formulas": [{"formula": "XeF6", "space_group": "P2_1/c", "share_of_atoms": 0.636, "formation_energy_eV_per_atom": -0.781, "structure_is_from": "the Materials Project"}, {"formula": "AgF3", "space_group": "P6_122", "share_of_atoms": 0.364, "formation_energy_eV_per_atom": -1.177, "structure_is_from": "the Materials Project"}], "energy_above_that_mixture_meV_per_atom": -13}, "notes_on_the_results": {"notes": ["DFT reaches this structure both by itself and after a learned potential has taken the relaxation's first steps. No distortion of lower symmetry was looked for, except any that an order of spins or orbitals brings, so the crystal may be unstable against one.", "The strongest bonds, judged by their lengths, form separate XeF₅ and AgF₄ groups, and the shortest contact between those is F–F at 2.49 Å.", "The formation energy is relative to fcc Ag, Xe atoms and F₂ molecules.", "No moments survive from a start with parallel spins.", "The band gap is indirect, from the zone-boundary point k = (0, 0, 1) to the zone-boundary point k = (0.5, 0, 0.5). The least direct gap lies at the zone-boundary point k = (0, 0, 1). Here k is in the reciprocal axes of the conventional cell."]}, "run_times": {"relaxation_and_ground_state": ["r²SCAN+rVV10 single point, 3 runs (22 atoms): from 11 s (25 k-points) to 23 s (36 k-points, spin-polarised) on 4 vCPUs (AMD EPYC), summing to 56 s.", "r²SCAN+rVV10 relaxation, 4 runs (22 atoms): from 11 s (25 k-points, 7 steps) to 14 s (36 k-points, 10 steps) on 16 vCPUs (AMD EPYC), summing to 49 s.", "r²SCAN+rVV10 single point with band energies, 2 runs (22 atoms, 36 k-points): 6 s (bands at 15 k-points) and 9 s (bands at 46 k-points) on 16 vCPUs (AMD EPYC).", "r²SCAN+rVV10+SOC single point with band energies (22 atoms, 25 k-points, bands at 9 k-points): 10 s on 16 vCPUs (AMD EPYC).", "Together these used 23 vCPU-minutes."]}}